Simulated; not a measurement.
{"about": "The threshold displacement energy is the least kinetic energy that one atom of a crystal has to be given for a defect to be left behind. It decides which ions and electrons damage the crystal in plasma etching, ion implantation and electron microscopy, and it depends strongly on the direction of the kick.", "case": "B, bonded to 3 N, in BN (hexagonal BN structure), kicked in one direction (random direction 2, along [1 −0.49 −0.51 −0.02], 31° from pointing at a bonded neighbour)", "series": ["Displacing B, bonded to 3 N, in BN (hexagonal BN structure), as the kick's direction (indexed in hexagonal axes) changes", "Displacing an atom A, bonded to 3 X, in crystals AX of the hexagonal BN structure, with the kick's direction fixed (random direction 2, along [1 −0.49 −0.51 −0.02], 31° from pointing at a bonded neighbour), as the crystal changes"], "method": "Born–Oppenheimer molecular dynamics in r²SCAN, in VASP (plane waves to 400 eV, the PAW files B_GW, N_GW_new, the Γ point alone, no spin, and Gaussian smearing of 0.1 eV), in a cell of 192 atoms at the lattice constants of r²SCAN+rVV10. One atom of the relaxed crystal is given the kick, and our own velocity Verlet integrator moves the atoms on VASP's forces. Friction on the half of the atoms that lie farthest from the kick stands in for the rest of the crystal. A trajectory ends once every atom is back on a site of its own element, though not necessarily its first one, or once the damage has stopped changing. What is left is then relaxed, and counts as damage if an atom is still out of place and the cell lies over 0.5 eV above the perfect one. The kick is raised in strides of 20%, or more while no atom gets far, and the first stride that leaves damage is halved. Where an atom first went over 1.8 bonds and came back, at under two thirds of the threshold, the kicks 9.5% on either side are tried too. This is the bulk crystal, in which the next layer stops an atom that would leave a monolayer.", "limits": "The nuclei are classical and start at rest, with no thermal or zero-point motion, which would blur the threshold. The electrons stay in their lowest state without spin, so excited states and doping play no part. The cell as a whole is neutral, though a vacancy and an interstitial in it can take opposite charges. Damage counts as lasting if it's still there at the end, however small the barrier to its healing, so much of it may not survive at room temperature. A stronger kick doesn't always leave more damage, and a narrow window of damage can be missed between the kicks that were tried, or below them.", "tests_of_the_method": "The cell's size, the friction and the rules for ending a trajectory were tested without DFT, on 180 thresholds in eight classical models of Si, diamond, SiC, GaN, CdTe, quartz and MgO, against longer runs in cells of about 4,000 atoms with no friction, and with the damage relaxed in both. Of the thresholds for any damage, 60% were the same and 86% within 20%, but 8% differed by over a factor of 1.5, and those for a vacancy and an interstitial did about as well. In the same models a search in steps of 9.5% found a lower window of damage in a tenth of the cases, a median 30% lower. The PAW files' errors at short range are from two free atoms' energy in r²SCAN, in VASP at 400 eV, less that with all electrons, in PySCF. Of 24 relaxed vacancy–interstitial pairs that were drawn at random (in Al2O3, AlN, GaAs, Ge, MgO, Si3N4, SiC, SiGe, SiO2), and run for 0.5 ps at about 250 K, 24 lasted. ", "lab_check": "In crystals of this sort these thresholds haven't been checked against measurements. In oxides, the same method's least thresholds for O came out 60% and 72% under two measured ones.", "crystal_in_r²SCAN": {"name": "BN (hexagonal BN structure)", "axes_in_which_directions_are_indexed_Å": {"a": [2.498, 0.0, 0.0], "b": [-1.249, 2.164, 0.0], "c": [0.0, 0.0, 6.498]}, "volume_per_atom_Å³": 8.78, "masses_Da": {"B": 10.81, "N": 14.01}, "shortest_distance_between_the_supercell's_images_Å": 13.0, "the_struck_atom's_bonds_Å": {"N": [1.44, 1.44, 1.44]}, "note": "The cell, and so its axes and volume, are r²SCAN+rVV10's.", "the_struck_atom's_Bader_charge": 2.22, "mean_Bader_charges": {"B": 2.21, "N": -2.22}}, "direction": {"name": "random direction 2, along [1 −0.49 −0.51 −0.02], 31° from pointing at a bonded neighbour", "unit_vector": [1.0, 0.015, -0.026], "atoms_near_its_line": [{"element": "N", "ahead_Å": 1.24, "aside_Å": 0.74}, {"element": "B", "ahead_Å": 2.5, "aside_Å": 0.08}, {"element": "N", "ahead_Å": 2.52, "aside_Å": 1.41}, {"element": "N", "ahead_Å": 3.73, "aside_Å": 0.79}, {"element": "B", "ahead_Å": 4.99, "aside_Å": 0.15}]}, "threshold_displacement_energy_in_r²SCAN": {"for_any_lasting_damage": {"eV": 64.5, "between_eV": [61.6, 67.5]}, "for_a_vacancy_and_an_interstitial": {"eV": 64.5, "between_eV": [61.6, 67.5]}, "about": "Each is the middle of the two kicks that it lies between. The second needs an empty site: one that is left over when as many sites as possible are each given an atom of their own, within 0.8 of their shortest bond, or 0.65 for an atom of another element that has a nearer site. The second is usually sought up to three times the first, or 153 eV. The first also counts switched bonds and swapped atoms, if they cost over 0.5 eV. Either counts damage among any of the crystal's elements, and not only the struck one."}, "kicks_tried_in_r²SCAN": [{"kick_eV": 11.9, "outcome": "no damage: the crystal healed", "farthest_move_of_the_struck_atom_Å": 0.92, "most_kinetic_energy_of_another_atom_eV": 2.9, "fs": 43, "steps": 32, "drift_in_energy_as_percent_of_the_kick": 1.0}, {"kick_eV": 17.2, "outcome": "no damage: the crystal healed", "farthest_move_of_the_struck_atom_Å": 1.49, "most_kinetic_energy_of_another_atom_eV": 4.0, "fs": 62, "steps": 45, "drift_in_energy_as_percent_of_the_kick": 0.5}, {"kick_eV": 20.6, "outcome": "no damage: the crystal healed", "farthest_move_of_the_struck_atom_Å": 1.64, "most_kinetic_energy_of_another_atom_eV": 4.7, "fs": 58, "steps": 46, "drift_in_energy_as_percent_of_the_kick": 0.2}, {"kick_eV": 24.8, "outcome": "no damage: the crystal healed", "farthest_move_of_the_struck_atom_Å": 1.74, "most_kinetic_energy_of_another_atom_eV": 5.4, "fs": 66, "steps": 55, "drift_in_energy_as_percent_of_the_kick": 0.0}, {"kick_eV": 29.7, "outcome": "no damage: the crystal healed", "farthest_move_of_the_struck_atom_Å": 1.82, "most_kinetic_energy_of_another_atom_eV": 6.2, "fs": 72, "steps": 63, "drift_in_energy_as_percent_of_the_kick": 0.1}, {"kick_eV": 35.7, "outcome": "no damage: the crystal healed", "farthest_move_of_the_struck_atom_Å": 1.9, "most_kinetic_energy_of_another_atom_eV": 7.0, "fs": 82, "steps": 72, "drift_in_energy_as_percent_of_the_kick": -0.1}, {"kick_eV": 42.8, "outcome": "no damage: the crystal healed", "farthest_move_of_the_struck_atom_Å": 2.03, "most_kinetic_energy_of_another_atom_eV": 7.7, "fs": 201, "steps": 136, "drift_in_energy_as_percent_of_the_kick": 0.4}, {"kick_eV": 51.4, "outcome": "no damage: the crystal healed", "farthest_move_of_the_struck_atom_Å": 2.04, "most_kinetic_energy_of_another_atom_eV": 11.5, "fs": 112, "steps": 102, "drift_in_energy_as_percent_of_the_kick": -0.1}, {"kick_eV": 61.6, "outcome": "no damage: the crystal healed", "farthest_move_of_the_struck_atom_Å": 2.11, "most_kinetic_energy_of_another_atom_eV": 17.7, "fs": 171, "steps": 135, "drift_in_energy_as_percent_of_the_kick": -0.4}, {"kick_eV": 67.5, "outcome": "damage (empty sites: 1 N; atoms between sites or sharing one: 1 B and 2 N; atoms that are shifted, but keep their neighbours: 1 B)", "farthest_move_of_the_struck_atom_Å": 2.15, "most_kinetic_energy_of_another_atom_eV": 21.0, "stored_energy_eV": 14.57, "fs": 290, "steps": 163, "drift_in_energy_as_percent_of_the_kick": -0.3}, {"kick_eV": 74.0, "outcome": "damage (empty sites: 1 N; atoms between sites or sharing one: 2 N)", "farthest_move_of_the_struck_atom_Å": 2.2, "most_kinetic_energy_of_another_atom_eV": 25.0, "stored_energy_eV": 10.13, "fs": 339, "steps": 201, "drift_in_energy_as_percent_of_the_kick": -0.4}], "course_of_the_weakest_damaging_kick_in_r²SCAN": {"kick_eV": 67.5, "columns": ["fs", "the struck atom's distance from its site, Å", "its kinetic energy, eV", "the cell's potential energy, eV"], "rows": [[2.28, 0.75, 49.5, 16.65], [2.97, 0.95, 43.7, 19.05], [4.51, 1.35, 40.99, 15.83], [7.01, 1.91, 24.78, 29.54], [10.26, 2.14, 3.14, 29.51], [15.11, 2.01, 2.22, 35.93], [22.55, 1.88, 1.0, 47.54], [33.96, 1.75, 0.35, 44.21], [50.72, 1.06, 1.31, 40.42], [76.82, 1.07, 0.93, 34.57], [115.81, 1.2, 0.72, 31.1], [171.32, 1.24, 0.27, 27.24], [258.15, 1.03, 0.11, 22.21]], "highest_potential_energy": {"eV": 49.46, "as_percent_of_the_kick": 73, "fs": 24.7, "the_struck_atom's_distance_from_its_site_Å": 1.86}, "most_kinetic_energy_of_another_atom": {"element": "N", "eV": 21.0, "fs": 10.3}, "closest_approaches_Å": {"B–B": 1.12, "B–N": 0.87, "N–N": 1.26}, "error_of_the_PAW_files_for_two_free_atoms_that_close_as_percent_of_the_kick": {"B–B": 0.0, "B–N": 0.2, "N–N": 0.1}}, "what_it_leaves_in_r²SCAN": {"kick_eV": 67.5, "the_struck_atom_ends": "sharing its own site with an atom of N, 1.0 Å from its start", "empty_sites": [{"element": "N", "from_the_struck_atom's_site_Å": 2.88}], "atoms_out_of_place": 4, "those_atoms": [{"atom": "another N (number 15)", "moved_Å": 2.14, "nearest_site": "N", "from_that_site_Å": 1.43, "from_the_nearest_empty_site_or_its_periodic_image_Å": 2.52, "neighbours_Å": [["B", 1.41], ["B", 1.5], ["N", 1.52]]}, {"atom": "the struck B (number 0)", "moved_Å": 1.04, "nearest_site": "B", "from_that_site_Å": 1.04, "from_the_nearest_empty_site_or_its_periodic_image_Å": 1.89, "shares_that_site_with_number": 3, "neighbours_Å": [["N", 1.39], ["N", 1.44], ["B", 1.74]]}, {"atom": "another N (number 3)", "moved_Å": 0.99, "nearest_site": "B", "from_that_site_Å": 0.88, "from_the_nearest_empty_site_or_its_periodic_image_Å": 3.17, "shares_that_site_with_number": 0, "neighbours_Å": [["B", 1.39], ["B", 1.48], ["N", 1.49]]}, {"atom": "another B (number 44)", "moved_Å": 0.82, "nearest_site": "B", "from_that_site_Å": 0.82, "from_the_nearest_empty_site_or_its_periodic_image_Å": 2.02, "neighbours_Å": [["N", 1.41], ["N", 1.41], ["N", 1.45]], "note": "It keeps the neighbours that it started with."}], "atoms_that_took_a_like_atom's_site": 1, "stored_energy_eV": 14.57, "stored_as_percent_of_the_kick": 22}, "energies_by_method": {"about": "Single points in VASP, without spin, on the r²SCAN structures from the kick of 67.5 eV, each less the perfect cell's energy in the same method. They show how far the methods agree on the energies behind the threshold, and aren't thresholds themselves.", "potential_energy_of_its_highest_frame": {"r²SCAN": {"eV": 49.46}, "PBEsol": {"eV": 47.36, "percent_over_r²SCAN": -4.2}, "RPBE": {"eV": 47.96, "percent_over_r²SCAN": -3.0}, "HSE06": {"eV": 50.28, "percent_over_r²SCAN": 1.7}, "with_other_settings": {"r²SCAN on four k-points": {"eV": 49.47, "percent_over_r²SCAN": 0.0}, "r²SCAN at 900 eV, with the PAW files B_h_GW, N_h_GW": {"eV": 49.59, "percent_over_r²SCAN": 0.3}}, "the_methods_agree_on_its_sign": true}, "energy_stored_in_the_relaxed_damage": {"r²SCAN": {"eV": 14.57}, "PBEsol": {"eV": 13.68, "percent_over_r²SCAN": -6.1}, "RPBE": {"eV": 13.79, "percent_over_r²SCAN": -5.4}, "HSE06": {"eV": 14.62, "percent_over_r²SCAN": 0.4}, "with_other_settings": {"r²SCAN on four k-points": {"eV": 14.58, "percent_over_r²SCAN": 0.1}, "r²SCAN at 900 eV, with the PAW files B_h_GW, N_h_GW": {"eV": 14.62, "percent_over_r²SCAN": 0.4}}, "the_methods_agree_on_its_sign": true}, "spin": "In r²SCAN, a start from parallel moments on the atoms around the damage finds no lower state with spin."}, "projectiles_from_r²SCAN's_threshold_for_any_damage": {"about": "The least energy with which each could hand a free atom of this element 64.5 eV, in one head-on collision. These aren't a real ion's thresholds: it loses energy on its way in and pushes on several atoms at once, but in a compound can hand on more by way of another element's atom.", "ions_eV": {"H": 207.0, "He": 81.8, "B": 64.5, "F": 69.8, "Ar": 96.2, "As": 146.0, "Xe": 229.0}, "electron_keV": 254.0}, "structures": {"about": "Lengths are in Å, positions are Cartesian, and atoms are counted from 0.", "primitive_cell": {"symbols": ["B", "B", "N", "N"], "cell": [[2.4985, 0.0, 0.0], [-1.2492, 2.1637, 0.0], [0.0, 0.0, 6.4979]], "positions": [[0.0, 1.4425, 1.6245], [1.2492, 0.7212, 4.8734], [0.0, 1.4425, 4.8734], [1.2492, 0.7212, 1.6245]]}, "struck_atom_of_the_primitive_cell": 0, "supercell_in_primitive_vectors": [[0, 0, 2], [5, 4, 1], [-1, 4, 1]], "struck_atom_of_the_supercell": {"number": 0, "starts_at": [0.0, 1.442, 1.624]}, "supercell_after_the_kick_of_67.5_eV": {"symbols": ["B", "B", "N", "N", "B", "B", "N", "N", "B", "B", "N", "N", "B", "B", "N", "N", "B", "B", "N", "N", "B", "B", "N", "N", "B", "B", "N", "N", "B", "B", "N", "N", "B", "B", "N", "N", "B", "B", "N", "N", "B", "B", "N", "N", "B", "B", "N", "N", "B", "B", "N", "N", "B", "B", "N", "N", "B", "B", "N", "N", "B", "B", "N", "N", "B", "B", "N", "N", "B", "B", "N", "N", "B", "B", "N", "N", "B", "B", "N", "N", "B", "B", "N", "N", "B", "B", "N", "N", "B", "B", "N", "N", "B", "B", "N", "N", "B", "B", "N", "N", "B", "B", "N", "N", "B", "B", "N", "N", "B", "B", "N", "N", "B", "B", "N", "N", "B", "B", "N", "N", "B", "B", "N", "N", "B", "B", "N", "N", "B", "B", "N", "N", "B", "B", "N", "N", "B", "B", "N", "N", "B", "B", "N", "N", "B", "B", "N", "N", "B", "B", "N", "N", "B", "B", "N", "N", "B", "B", "N", "N", "B", "B", "N", "N", "B", "B", "N", "N", "B", "B", "N", "N", "B", "B", "N", "N", "B", "B", "N", "N", "B", "B", "N", "N", "B", "B", "N", "N", "B", "B", "N", "N"], "cell": [[0.0, 0.0, 12.9958], [7.4954, 8.6549, 6.4979], [-7.4954, 8.6549, 6.4979]], "positions": [[0.91, 1.87, 1.86], [1.25, 0.72, 4.92], [0.0, 1.45, 4.94], [0.29, 0.63, 1.81], [-0.1, 1.46, 8.12], [1.24, 0.71, 11.23], [-0.01, 1.4, 11.22], [1.16, 0.72, 8.1], [-1.36, 3.66, 8.13], [-0.02, 2.82, 11.58], [-1.26, 3.6, 11.39], [-0.12, 2.91, 8.12], [-1.22, 3.61, 14.81], [0.0, 2.89, 17.92], [-1.25, 3.61, 17.93], [0.9, 3.2, 12.7], [-2.64, 5.86, 8.14], [-1.25, 5.03, 11.35], [-2.49, 5.77, 11.36], [-1.39, 5.11, 8.13], [-2.54, 5.77, 14.67], [-1.25, 5.05, 17.91], [-2.5, 5.77, 17.9], [-1.28, 5.07, 14.67], [-3.95, 8.1, 8.17], [-2.49, 7.21, 11.37], [-3.74, 7.93, 11.39], [-2.67, 7.32, 8.14], [-3.82, 7.93, 14.61], [-2.5, 7.21, 17.87], [-3.74, 7.93, 17.83], [-2.56, 7.22, 14.64], [-4.85, 10.67, 8.24], [-3.75, 9.37, 11.39], [-4.99, 10.09, 11.4], [-3.87, 9.57, 8.17], [-5.09, 10.09, 14.59], [-3.74, 9.37, 17.78], [-4.99, 10.09, 17.71], [-3.84, 9.37, 14.59], [1.13, 3.62, 8.1], [2.57, 2.86, 11.2], [1.33, 3.65, 11.31], [2.38, 2.88, 8.1], [0.88, 3.87, 13.94], [2.5, 2.88, 17.9], [1.25, 3.6, 17.92], [0.1, 3.06, 14.85], [-0.12, 5.8, 8.11], [1.27, 5.12, 11.25], [0.01, 5.77, 11.3], [1.12, 5.06, 8.1], [-0.06, 5.85, 14.58], [1.25, 5.05, 17.89], [0.0, 5.77, 17.89], [1.19, 5.2, 14.3], [-1.37, 7.98, 8.12], [0.0, 7.22, 11.33], [-1.24, 7.93, 11.36], [-0.12, 7.25, 8.11], [-1.32, 7.96, 14.66], [0.0, 7.21, 17.88], [-1.25, 7.93, 17.88], [-0.07, 7.27, 14.68], [-2.52, 10.15, 8.13], [-1.25, 9.38, 11.38], [-2.5, 10.09, 11.38], [-1.3, 9.41, 8.12], [-2.6, 10.09, 14.59], [-1.24, 9.37, 17.86], [-2.49, 10.1, 17.81], [-1.33, 9.39, 14.62], [-3.87, 12.24, 14.57], [-2.47, 11.54, 17.78], [-3.71, 12.26, 17.71], [-2.62, 11.52, 14.57], [-3.8, 12.18, 21.12], [-2.5, 11.54, 24.37], [-3.75, 12.26, 24.37], [-2.49, 11.58, 21.11], [2.38, 5.77, 8.08], [3.77, 5.06, 11.24], [2.52, 5.8, 11.21], [3.61, 5.02, 8.05], [2.45, 5.8, 14.5], [3.75, 5.04, 17.85], [2.5, 5.77, 17.86], [3.67, 5.0, 14.56], [1.16, 7.95, 8.11], [2.51, 7.24, 11.29], [1.26, 7.94, 11.33], [2.39, 7.21, 8.09], [1.19, 7.97, 14.65], [2.5, 7.21, 17.86], [1.25, 7.93, 17.88], [2.45, 7.24, 14.64], [-0.02, 10.12, 8.12], [1.25, 9.38, 11.37], [0.0, 10.1, 11.38], [1.23, 9.39, 8.13], [-0.08, 10.11, 14.62], [1.25, 9.37, 17.88], [0.01, 10.1, 17.87], [1.18, 9.4, 14.64], [-1.36, 12.22, 14.56], [0.01, 11.54, 17.86], [-1.23, 12.26, 17.83], [-0.09, 11.54, 14.59], [-1.25, 12.29, 21.1], [0.0, 11.54, 24.37], [-1.25, 12.26, 24.36], [-0.01, 11.55, 21.12], [-2.63, 14.36, 14.54], [-1.24, 13.7, 17.84], [-2.49, 14.43, 17.81], [-1.39, 13.64, 14.53], [-2.57, 14.41, 21.09], [-1.25, 13.7, 24.34], [-2.5, 14.42, 24.33], [-1.29, 13.72, 21.1], [3.65, 7.92, 8.1], [5.01, 7.22, 11.35], [3.76, 7.95, 11.35], [4.85, 7.14, 8.06], [3.69, 7.96, 14.64], [5.0, 7.2, 17.82], [3.75, 7.93, 17.85], [4.93, 7.21, 14.6], [2.51, 10.09, 8.16], [3.76, 9.39, 11.39], [2.5, 10.1, 11.4], [3.78, 9.36, 8.17], [2.43, 10.13, 14.64], [3.75, 9.37, 17.86], [2.5, 10.09, 17.88], [3.68, 9.4, 14.64], [1.16, 12.27, 14.61], [2.5, 11.54, 17.88], [1.26, 12.26, 17.88], [2.41, 11.57, 14.63], [1.25, 12.26, 21.14], [2.5, 11.54, 24.41], [1.25, 12.26, 24.39], [2.5, 11.53, 21.18], [-0.14, 14.33, 14.55], [1.26, 13.7, 17.88], [0.01, 14.43, 17.88], [1.14, 13.71, 14.6], [-0.04, 14.44, 21.11], [1.25, 13.7, 24.36], [0.0, 14.42, 24.33], [1.22, 13.7, 21.14], [-1.4, 16.44, 14.6], [0.01, 15.87, 17.9], [-1.24, 16.59, 17.9], [-0.18, 15.73, 14.56], [-1.32, 16.6, 21.11], [0.0, 15.86, 24.29], [-1.25, 16.57, 24.27], [-0.06, 15.88, 21.1], [5.1, 10.05, 8.25], [6.25, 9.38, 11.42], [5.0, 10.1, 11.43], [6.3, 9.18, 8.24], [4.91, 10.14, 14.64], [6.25, 9.36, 17.77], [5.0, 10.09, 17.84], [6.16, 9.39, 14.62], [3.64, 12.33, 14.64], [5.0, 11.54, 17.86], [3.75, 12.26, 17.86], [4.89, 11.59, 14.64], [3.77, 12.23, 21.23], [5.0, 11.54, 24.43], [3.75, 12.26, 24.42], [5.04, 11.51, 21.31], [2.34, 14.53, 14.63], [3.75, 13.7, 17.87], [2.5, 14.42, 17.89], [3.61, 13.79, 14.64], [2.47, 14.41, 21.15], [3.75, 13.7, 24.4], [2.5, 14.42, 24.37], [3.73, 13.69, 21.19], [0.91, 16.61, 14.68], [2.5, 15.87, 17.9], [1.25, 16.59, 17.91], [2.28, 16.02, 14.67], [1.18, 16.59, 21.1], [2.5, 15.86, 24.32], [1.25, 16.58, 24.26], [2.44, 15.86, 21.11]]}}, "run_times": ["r²SCAN+rVV10 relaxation of the crystal's own cell in VASP (4 atoms): 203 s on 16 vCPUs (Intel Xeon).", "r²SCAN relaxation in VASP (192 atoms): 272 s on 32 vCPUs (Intel Xeon).", "a leg of a r²SCAN trajectory in VASP, 18 runs (192 atoms): 812 to 3,743 s each on 32 vCPUs (AMD EPYC, Intel Xeon).", "r²SCAN relaxation after a trajectory, in VASP, 2 runs (192 atoms): 456 to 582 s each on 32 vCPUs (AMD EPYC, Intel Xeon).", "single points in VASP (r²SCAN, PBEsol, RPBE), 3 runs (192 atoms): 157 to 268 s each on 32 vCPUs (AMD EPYC).", "single point in VASP (r²SCAN), 7 runs (192 atoms): 199 to 555 s each on 32 vCPUs (AMD EPYC, Intel Xeon).", "single points in VASP (r²SCAN, HSE06), 3 runs (192 atoms): 625 to 931 s each on 32 vCPUs (AMD EPYC).", "r²SCAN single point in VASP, with Bader's charges by critic2 (192 atoms): 228 s on 32 vCPUs (AMD EPYC)."]}